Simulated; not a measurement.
{"material": "amorphous Ge₃₇Te₅₅Se₈", "family": "selector and phase-change alloys", "design": {"base": "Te", "second": "Ge", "second_percent": 37, "third": "Se", "third_percent": 8, "fourth": null, "fourth_percent": 0}, "nominal_atomic_percent": {"Ge": 37.0, "Se": 8.0, "Te": 55.0}, "method": "One cell of this glass, which learned potentials quenched from the melt and DFT then relaxed. One cell's values scatter about the glass's. The melts were cooled under a load, which was chosen to bring six trial glasses near their measured densities. So fast a quench leaves more disorder than a real glass has, and the composition may really crystallise or unmix. VASP then calculated the cells in r²SCAN+rVV10 at one k-point, without spin. A cell counts as relaxed if no force is over 0.15 eV/Å. A learned potential proposes how the ions follow a strain or a field, and directions in which it slides are pinned. That can leave one cell's modulus a fifth too high. The moduli are Voigt's averages, an upper bound. Neighbours are counted within 0.4 Å of the sum of their covalent radii but not across four-membered rings, and their means are over the atoms. The mean bond length averages each kind of bond's median. The formation energy is from the elements' crystals and molecules, whose runs had their own cutoff and k-meshes, with no correction. The electrons' responses are plain r²SCAN's. The spectrum is of independent electrons on a finer mesh, with the empty bands raised by HSE06's shift. Tauc's line is fitted where α is 100,000 to 400,000 per cm. The index is at 1550 nm, from that spectrum alone. The index leaves out the defects' absorption, below the Tauc gap or under 0.25 eV in r²SCAN. A nearly gapless cell's index can be a fifth from the others'.", "check_against_measurements": {"summary": "Against measurements on chalcogenide films and glasses, this method's mean error, and its root-mean-square error in a change, were: density 3% low and 4% (32 cases, and 1 with no value); Young's modulus 14% low and 20% (32 cases); index 7% high and 11% (18 cases); dielectric constant κ 4% high and 24% (8 cases, and 2 with no value); Tauc gap 22% low and 29% (27 cases). Over amorphous materials of all sorts, they were 1% high and 2% for 50 bond lengths, and 1% high and 13% for 53 coordination numbers. Between like materials the Tauc gap did no better than predicting no change. There were too few cases to judge dielectric constant κ. No formation energy or thermal conductivity was compared.", "properties": {"density": {"bar": "met", "least_change_taken_as_resolved": "10%"}, "Young's modulus": {"bar": "missed, with an error in a change of 20%, against a bar of 13% and 44% for predicting no change", "least_change_taken_as_resolved": "22%"}, "refractive index": {"bar": "missed, with an error in a change of 11%, against a bar of 3.5% and 22% for predicting no change", "least_change_taken_as_resolved": "13%"}, "mean bond length": {"bar": "missed, with an error in a change of 2.7% among films, against a bar of 2% and 22% for predicting no change", "least_change_taken_as_resolved": "4%"}, "mean coordination number": {"bar": "missed, with an error in a change of 13% (15% among films), against a bar of 10% and 69% for predicting no change", "least_change_taken_as_resolved": "17%"}}, "failed": {"Tauc gap, between like materials": "an error in a change of 29%, against a bar of 9% and 24% for predicting no change"}}, "atoms_in_the_cell": {"Ge": 37, "Se": 8, "Te": 55}, "density_g_per_cm3": 5.225, "youngs_modulus_gpa": 21.669, "mean_coordination": 2.74, "mean_bond_length_angstrom": 2.628, "formation_energy_ev_per_atom": 0.017, "bulk_modulus_gpa": 17.576, "shear_modulus_gpa": 8.369, "failures": [], "structure_from_the_learned_potential": {"cubic_cell_side_angstrom": 14.787, "positions_angstrom": {"Ge": [[7.742, 11.489, 6.502], [11.232, 12.361, 6.071], [0.839, 8.754, 9.457], [7.507, 1.123, 10.727], [14.36, 3.542, 7.352], [2.923, 14.232, 1.641], [7.176, 4.898, 9.502], [13.767, 8.893, 5.782], [12.393, 5.47, 5.26], [13.248, 0.269, 12.479], [1.407, 13.141, 10.867], [5.156, 2.613, 1.729], [3.242, 7.243, 11.972], [8.8, 1.986, 1.722], [2.741, 5.138, 0.648], [10.32, 12.945, 3.813], [9.37, 3.769, 12.238], [2.295, 6.919, 4.528], [4.017, 0.585, 8.122], [3.584, 10.79, 3.267], [9.844, 9.584, 13.734], [1.445, 2.354, 4.266], [5.224, 13.223, 11.309], [13.073, 3.865, 11.055], [8.103, 6.036, 6.074], [10.778, 13.011, 0.228], [9.214, 4.118, 3.077], [3.322, 7.659, 0.653], [0.574, 7.395, 2.686], [5.665, 3.364, 13.086], [12.543, 1.053, 5.682], [6.809, 13.159, 8.072], [11.674, 5.865, 13.507], [13.499, 11.855, 8.759], [7.538, 12.319, 12.117], [4.933, 5.264, 8.479], [5.311, 3.349, 5.513]], "Se": [[11.461, 14.328, 7.346], [6.183, 4.374, 0.525], [13.48, 11.338, 6.087], [9.817, 4.783, 14.469], [4.827, 12.281, 9.084], [0.347, 5.396, 1.407], [8.644, 3.82, 5.442], [0.055, 4.867, 5.377]], "Te": [[11.314, 5.812, 10.885], [0.326, 14.149, 1.334], [6.321, 0.497, 6.768], [1.075, 9.124, 0.726], [6.697, 1.107, 3.11], [8.627, 13.638, 9.965], [0.442, 1.13, 6.873], [10.79, 11.779, 12.741], [4.111, 11.504, 5.745], [8.033, 1.442, 13.235], [8.057, 10.221, 0.779], [5.426, 6.087, 6.003], [3.137, 12.517, 12.669], [7.101, 5.45, 12.023], [1.04, 11.149, 2.915], [10.738, 0.716, 3.307], [9.12, 8.577, 11.468], [12.916, 9.326, 9.672], [4.406, 8.303, 3.002], [1.531, 8.919, 6.149], [0.803, 1.385, 12.891], [11.788, 11.562, 2.145], [4.889, 8.52, 13.568], [6.011, 9.585, 6.417], [1.452, 11.496, 8.826], [8.709, 6.739, 8.467], [13.918, 12.546, 11.952], [11.978, 8.273, 14.519], [3.906, 1.193, 14.74], [8.591, 2.784, 9.067], [7.968, 6.392, 2.432], [3.367, 3.279, 7.597], [7.81, 12.334, 4.039], [11.801, 4.356, 2.922], [9.944, 10.58, 7.448], [4.033, 7.518, 9.476], [1.293, 13.187, 5.132], [2.945, 4.761, 12.685], [3.218, 0.182, 4.179], [0.202, 2.066, 1.855], [4.875, 1.079, 10.681], [6.941, 10.104, 10.656], [9.084, 7.81, 4.507], [1.323, 0.911, 10.199], [12.944, 8.096, 3.467], [11.922, 0.545, 14.74], [12.061, 1.517, 10.493], [0.887, 8.33, 12.083], [11.771, 3.332, 7.091], [8.181, 13.009, 0.722], [4.583, 12.215, 1.336], [13.76, 4.247, 13.525], [3.63, 3.964, 3.394], [12.356, 7.511, 7.466], [0.377, 4.534, 9.618]]}}, "structure_relaxed_by_dft": {"cubic_cell_side_angstrom": 14.866, "positions_angstrom": {"Ge": [[7.784, 11.51, 6.551], [11.3, 12.486, 6.109], [0.782, 8.833, 9.56], [7.548, 1.085, 10.825], [14.407, 3.558, 7.37], [2.967, 14.348, 1.646], [7.275, 4.901, 9.592], [13.799, 8.985, 5.84], [12.434, 5.551, 5.33], [13.26, 0.285, 12.537], [1.398, 13.311, 10.879], [5.153, 2.714, 1.741], [3.254, 7.24, 11.964], [8.748, 1.898, 1.746], [2.746, 5.204, 0.627], [10.348, 13.008, 3.857], [9.521, 3.66, 12.365], [2.318, 6.983, 4.505], [4.03, 0.584, 8.178], [3.706, 10.825, 3.289], [9.839, 9.569, 13.763], [1.533, 2.441, 4.408], [5.211, 13.231, 11.33], [13.117, 3.913, 11.083], [8.156, 6.051, 6.039], [10.851, 13.051, 0.217], [9.24, 4.118, 3.02], [3.33, 7.741, 0.591], [0.589, 7.479, 2.684], [5.77, 3.348, 13.137], [12.58, 1.127, 5.691], [6.828, 13.191, 8.091], [11.731, 5.846, 13.611], [13.542, 11.973, 8.81], [7.505, 12.332, 12.148], [5.014, 5.226, 8.557], [5.393, 3.355, 5.435]], "Se": [[11.457, 14.464, 7.362], [6.294, 4.359, 0.48], [13.559, 11.466, 6.153], [9.911, 4.718, 14.601], [4.813, 12.35, 9.097], [0.344, 5.53, 1.342], [8.651, 3.824, 5.384], [0.005, 4.891, 5.404]], "Te": [[11.309, 5.822, 10.995], [0.359, 14.259, 1.431], [6.355, 0.507, 6.867], [1.121, 9.271, 0.786], [6.62, 1.185, 3.207], [8.633, 13.686, 10.015], [0.358, 1.122, 6.878], [10.923, 11.744, 12.859], [4.175, 11.444, 5.801], [8.094, 1.413, 13.353], [8.12, 10.306, 0.795], [5.496, 6.074, 6.085], [3.096, 12.586, 12.703], [7.294, 5.442, 12.127], [1.163, 11.246, 3.062], [10.707, 0.709, 3.333], [9.202, 8.724, 11.367], [12.974, 9.4, 9.708], [4.468, 8.313, 2.951], [1.468, 8.759, 6.315], [0.726, 1.434, 12.994], [11.828, 11.629, 2.188], [4.877, 8.601, 13.551], [6.126, 9.568, 6.56], [1.4, 11.608, 8.873], [8.83, 6.671, 8.45], [14.016, 12.662, 12.019], [12.014, 8.28, 14.54], [3.903, 1.274, 14.824], [8.649, 2.757, 9.164], [7.93, 6.366, 2.42], [3.435, 3.284, 7.611], [7.822, 12.413, 4.108], [11.818, 4.438, 2.973], [10.025, 10.689, 7.476], [4.002, 7.482, 9.415], [1.513, 13.261, 5.228], [3.048, 4.774, 12.739], [3.35, 0.243, 4.177], [0.179, 2.06, 2.052], [4.9, 1.034, 10.785], [6.92, 10.138, 10.636], [9.162, 7.783, 4.438], [1.29, 1.051, 10.31], [13.043, 8.115, 3.509], [11.917, 0.551, 14.785], [12.112, 1.534, 10.503], [0.861, 8.261, 12.148], [11.808, 3.408, 7.148], [8.257, 13.099, 0.631], [4.646, 12.327, 1.347], [13.845, 4.245, 13.564], [3.728, 4.179, 3.387], [12.358, 7.549, 7.497], [0.359, 4.57, 9.642]]}}, "run_times": ["melt and quench on a learned NEP in LAMMPS, and an anneal on PET-MAD-S 1.6, 6 runs (100 atoms): 1,004 to 1,510 s each on 4 vCPUs (AMD EPYC).", "r²SCAN+rVV10 relaxation in VASP, 6 runs (100 atoms): 862 to 1,244 s each on 16 vCPUs (AMD EPYC, Intel Xeon).", "r²SCAN response to a field in VASP, 2 runs (100 atoms): 2,919 to 4,714 s each on 16 vCPUs (AMD EPYC, Intel Xeon).", "r²SCAN+rVV10 force constants in VASP, 2 runs (100 atoms): 682 to 760 s each on 16 vCPUs (AMD EPYC).", "r²SCAN+rVV10 elastic constants in VASP, 6 runs (100 atoms): 1,078 to 1,733 s each on 16 vCPUs (AMD EPYC, Intel Xeon).", "HSE06 levels in VASP, 4 runs (100 atoms): 190 to 355 s each on 16 vCPUs (AMD EPYC, Intel Xeon).", "r²SCAN optical spectrum in VASP, 4 runs (100 atoms): 451 to 964 s each on 16 vCPUs (AMD EPYC, Intel Xeon).", "r²SCAN response to a field in VASP, with no result, 2 runs: 91 to 116 s each on 16 vCPUs (AMD EPYC, Intel Xeon)."]}